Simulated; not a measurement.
{"formula": "C12H18N4", "space_group": "P2_1/c", "property": "Bader charges", "method": {"name": "r²SCAN+rVV10, with Bader's analysis of the density", "program": "our DFT code", "known_error": "In our tests on over 100 crystals, our DFT code's and VASP's mean charges of an element differed by 0.01 e in the median, and by about 0.3 e at most, in perchlorates, where our DFT code's match a calculation with all the electrons."}, "notes": ["Sites are numbered by element in the order of the structure's list, and are given only where an element's atoms differ by 0.05 e or more.", "A Bader charge is not an oxidation state: in a salt it's usually smaller, and in an alloy it also counts how the atoms share the space.", "Our own script averages the atoms' charges, and gives any maximum of the density on a bond between two like atoms of a non-metal or metalloid to those atoms.", "The remaining notes are on the crystal's structure and ground state.", "In a crystal of molecules, the gap in r²SCAN+rVV10 was typically 35 to 45% narrower than by G₀W₀ in our tests."], "structure": {"cell": {"a": 7.626, "b": 7.283, "c": 11.029, "beta": 111.38}, "sites": [["C", "4e", 0.04, 0.0609, 0.0549], ["C", "4e", 0.0431, 0.2158, 0.6994], ["C", "4e", 0.2224, 0.0772, 0.1461], ["C", "4e", 0.2231, 0.2163, 0.2356], ["C", "4e", 0.2689, 0.5875, 0.0416], ["C", "4e", 0.3711, 0.7101, 0.4035], ["H", "4e", -0.0166, 0.109, 0.7402], ["H", "4e", 0.181, 0.5846, 0.1004], ["H", "4e", 0.2246, 0.4762, 0.9694], ["H", "4e", 0.3429, 0.238, 0.8178], ["H", "4e", 0.3388, -0.0061, 0.1465], ["H", "4e", 0.3355, 0.6917, 0.8224], ["H", "4e", 0.3539, 0.571, 0.3643], ["H", "4e", 0.4148, 0.5638, 0.1052], ["H", "4e", 0.5183, 0.7299, 0.4654], ["N", "4e", 0.0666, 0.6896, 0.4096], ["N", "4e", 0.2554, 0.731, 0.4825]], "relaxed_in": "r²SCAN+rVV10", "starting_structure": "a measured one from the Crystallography Open Database"}, "values": {"mean_charges_e": {"C": 0.21, "H": 0.05, "N": -0.83}, "charges_of_unlike_sites_e": {"C1": 0.37, "C2": 0.32, "C3": -0.05, "C4": -0.05, "C5": 0.32, "C6": 0.33, "H1": 0.11, "H2": 0.05, "H3": 0.02, "H4": 0.04, "H5": 0.08, "H6": 0.02, "H7": 0.03, "H8": 0.03, "H9": 0.03, "N1": -0.95, "N2": -0.71}, "mean_basin_volumes_Å3": {"C": 10.5, "H": 6.6, "N": 10.0}}, "ground_state": {"method": "r²SCAN+rVV10", "program": "our DFT code", "energy_above_hull_meV_per_atom": 236, "magnetic_order": "none"}, "run_times": {"this_property": ["Our DFT code, r²SCAN+rVV10 single point with Bader charges (68 atoms, 72 k-points): 24 s on 16 vCPUs (AMD EPYC)."]}}